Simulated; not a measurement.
{"formula": "La3Ni2Ag2Si4", "space_group": "Immm", "property": "electric field gradients and quadrupole couplings", "method": {"name": "r²SCAN", "program": "our DFT code", "known_error": "In our tests on 74 crystals, 83 quadrupole couplings of various elements lay typically 10% from the measured ones, and within 25% four times in five, though small ones can be far off."}, "notes": ["The gradients are for atoms at rest. Vzz is the tensor's principal value of largest size. A coupling is the size of eQVzz/h, for the isotope's tabulated quadrupole moment Q (Stone, IAEA, INDC(NDS)-0833, 2021). A site's number counts its element's sites in the structure's order.", "The gradient at Ni is less sure than the known error says. In our repeats of gradients over 0.3 × 10²¹ V/m² that passed our other checks, our DFT code's and VASP's sizes differed by over a quarter at 17 of 48 sites of Ni and 12 of 44 of Ir, against 4% of all others."], "caution": "Some of these results are doubtful; see the notes after them.", "values": {"sites": {"La1": {"Vzz_1e21_V_per_m2": 5.47, "asymmetry": 0.01, "Vzz_axis": "along c", "isotope": "139La", "quadrupole_coupling_size_MHz": 27.3, "highest_NQR_line_MHz": 5.84}, "La2": {"Vzz_1e21_V_per_m2": -2.66, "asymmetry": 0.61, "Vzz_axis": "along a", "isotope": "139La", "quadrupole_coupling_size_MHz": 13.3, "highest_NQR_line_MHz": 2.73}, "Ni": {"Vzz_1e21_V_per_m2": -0.49, "asymmetry": 0.76, "isotope": "61Ni", "quadrupole_coupling_size_MHz": 1.91, "highest_NQR_line_MHz": 1.04}, "Ag": {"Vzz_1e21_V_per_m2": 16.6, "asymmetry": 0.13}, "Si1": {"Vzz_1e21_V_per_m2": 1.96, "asymmetry": 0.01}, "Si2": {"Vzz_1e21_V_per_m2": 1.19, "asymmetry": 0.8}}}, "structure": {"cell": {"a": 4.203, "b": 4.281, "c": 24.644}, "sites": [["La", "2a", 0, 0, 0], ["La", "4j", 0.5, 0, 0.3434], ["Ni", "4i", 0, 0, 0.2493], ["Ag", "4j", 0.5, 0, 0.1017], ["Si", "4i", 0, 0, 0.4516], ["Si", "4j", 0.5, 0, 0.207]], "relaxed_in": "r²SCAN", "starting_structure": "a calculated one from the Open Quantum Materials Database"}, "ground_state": {"method": "r²SCAN", "program": "our DFT code", "energy_above_hull_meV_per_atom": 41, "magnetic_order": "none"}, "notes_on_the_results": {"notes": ["At Ni, Ag, Si1 and Si2, a coarser mesh of k-points may change the gradient by up to a quarter, or by 0.04 × 10²¹ V/m² where it is small.", "Where the asymmetry is near 1, Vzz's sign and axis say little."]}, "run_times": {"this_property": ["Our DFT code, r²SCAN single point with electric field gradients (11 atoms, 880 k-points): 18 s on 16 vCPUs (AMD EPYC).", "Our DFT code, r²SCAN single point with electric field gradients (11 atoms, 400 k-points): 36 s on 4 vCPUs (AMD EPYC).", "Together these used 7.2 vCPU-minutes."]}}